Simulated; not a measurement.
{"formula": "AgMo6Te6", "space_group": "C2/m", "property": "core-level shift in X-ray photoemission", "of": {"line": "Ag 3d", "reference": "silver, in space group 225"}, "method": {"name": "r²SCAN without spin–orbit coupling, with a core electron lifted to the Fermi level on one atom in a supercell of 39 atoms, and the valence electrons relaxed (ΔSCF). Our own script subtracts the reference crystal's result", "program": "VASP 6.6.1", "known_error": "In our tests on 43 lines of metals it missed the measured shifts by 0.3 eV on average, and Pd's and Pt's in intermetallics were about 0.6 too high."}, "notes": ["A positive shift is a higher binding energy than the reference's. The initial-state part is from the level's depth in the ground state, and the screening part is positive where the hole is screened less well than in the reference. Satellites, vibrations and surfaces are left out.", "The level's depth is from the crystal's own cell, and the screening part from two runs of the supercell with the same settings, with the hole and without. There the hole's atom is a species of its own, and the others may have softer PAW files.", "The reference was calculated at its measured structure."], "structure": {"cell": {"a": 17.676, "b": 4.57, "c": 9.269, "beta": 119.44}, "sites": [["Ag", "2a", 0, 0, 0], ["Mo", "4i", 0.1532, 0, 0.3784], ["Mo", "4i", 0.2841, 0, 0.6861], ["Mo", "4i", 0.3143, 0, 0.4341], ["Te", "4i", 0.1148, 0, 0.6389], ["Te", "4i", 0.1822, 0, 0.1006], ["Te", "4i", 0.46, 0, 0.7498]], "relaxed_in": "r²SCAN+rVV10", "starting_structure": "a measured one from the Crystallography Open Database"}, "values": {"binding_energy_from_the_fermi_level_eV": 368.01, "binding_energy_shift_eV": -0.29, "initial_state_part_eV": -0.68, "screening_part_eV": 0.39, "counted_from": "the Fermi level", "reference_counted_from": "the Fermi level"}, "ground_state": {"method": "r²SCAN+rVV10", "program": "our DFT code", "energy_above_hull_meV_per_atom": 0, "magnetic_order": "none"}, "run_times": {"this_property": ["VASP, r²SCAN ground state with its core levels, 2 runs: 19 s (1 atom, 23×23×23 k-mesh) and 7.9 min (13 atoms, 288 k-points) on 16 vCPUs (AMD EPYC).", "VASP, r²SCAN ΔSCF core-level binding energy from a ground state and a core-hole run, 2 runs: 3.0 min (27 atoms, 4×4×4 k-mesh) and 7.5 min (39 atoms, 24 k-points) on 16 vCPUs (AMD EPYC).", "Together these used 5.0 vCPU-hours.", "Its runs, timed or not, include those on its reference."]}}